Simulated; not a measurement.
{"formula": "Sr2Sn2N", "space_group": "P2_1/m", "property": "electric field gradients and quadrupole couplings", "method": {"name": "r²SCAN+rVV10", "program": "dft", "known_error": "In our tests on 74 crystals, 83 quadrupole couplings of various elements lay typically 10% from the measured ones, and within 25% four times in five, though small ones can be far off."}, "notes": ["The gradients are for atoms at rest. Vzz is the tensor's principal value of largest size. A coupling is the size of eQVzz/h, for the isotope's tabulated quadrupole moment Q (Stone, IAEA, INDC(NDS)-0833, 2021). A site's number counts its element's sites in the structure's order.", "Spin–orbit coupling is left out, which can move the gradients at and beside Sn. In our tests it moved some heavy elements' by next to nothing, and Bi's in Bi₂Se₃ by over half."], "caution": "Some of these results are doubtful; see the notes after them.", "structure": {"cell": {"a": 7.206, "b": 4.281, "c": 9.405, "beta": 110.14}, "sites": [["Sr", "2e", 0.1845, 0.25, 0.4611], ["Sr", "2e", 0.2199, 0.25, 0.8567], ["Sn", "2e", 0.5181, 0.25, 0.2918], ["Sn", "2e", 0.7323, 0.25, 0.8385], ["N", "2e", 0.8243, 0.25, 0.3375]], "relaxed_in": "r²SCAN+rVV10", "starting_structure": "a calculated one from the Alexandria database"}, "values": {"sites": {"Sr1": {"Vzz_1e21_V_per_m2": -5.0, "asymmetry": 0.39, "isotope": "87Sr", "quadrupole_coupling_size_MHz": 36.9, "highest_NQR_line_MHz": 6.07}, "Sr2": {"Vzz_1e21_V_per_m2": -4.53, "asymmetry": 0.78, "isotope": "87Sr", "quadrupole_coupling_size_MHz": 33.4, "highest_NQR_line_MHz": 5.28}, "Sn1": {"Vzz_1e21_V_per_m2": 6.27, "asymmetry": 0.02}, "Sn2": {"Vzz_1e21_V_per_m2": -15.5, "asymmetry": 0.21}, "N": {"Vzz_1e21_V_per_m2": 3.85, "asymmetry": 0.18, "Vzz_axis": "towards a neighbouring Sn", "isotope": "14N", "quadrupole_coupling_size_MHz": 1.9, "highest_NQR_line_MHz": 1.51}}}, "ground_state": {"method": "r²SCAN+rVV10", "program": "dft", "energy_above_hull_meV_per_atom": 89, "magnetic_order": "none"}, "notes_on_the_results": {"notes": ["By Löwdin's projections, N's p orbital along the axis of Vzz holds 1.26 electrons, and the two across it 1.47 each on average. These counts move charge from anions to cations, so they compare only between sites with like neighbours, and to about 0.03 electron. In our tests such counts followed large changes of a gradient, but not always those of about 10%.", "At Sr1, Sr2, Sn1 and Sn2, a coarser mesh of k-points may change the gradient by up to a quarter, or by 0.04 × 10²¹ V/m² where it is small."]}, "run_times": {"this_property": ["r²SCAN+rVV10 single point with electric field gradients, 2 runs (10 atoms): 24 s (700 k-points) and 44 s (1,404 k-points) on 16 vCPUs (AMD EPYC).", "r²SCAN+rVV10 single point (10 atoms, 320 k-points): 20 s on 16 vCPUs (Intel Xeon).", "Together these used 23 vCPU-minutes."]}}